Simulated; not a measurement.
{"formula": "V5Cr4Al", "space_group": "P4/mmm", "property": "magnetocrystalline anisotropy and orbital moments", "method": {"name": "r²SCAN with spin–orbit coupling, in the projected form, by second variation, summed by tetrahedra", "program": "dft", "known_error": "On 20 ferromagnetic metals in our tests, given their measured structures and orders, it had the measured easy direction for 16 and the anisotropy constant within a factor of two for 10, but another order can reverse its sign. r²SCAN has no unique form for spins that can tilt. On 60 random magnets with small cells, in the DFT code but with smearing, older PAW data and coarser k-meshes, the spin–orbit part in its multicollinear form, which we trust less, differed from the projected form's by a median of 21%, and had the other sign for 6. In the projected form, second variation came within 10% of self-consistent runs for 56 of the 58 of those that had both."}, "notes": ["In the calculated order, spins are opposed in all of the Cr2–V3 pairs at 2.48 Å and in all of the Cr1–V2 pairs at 2.55 Å. An element's sites are numbered as they come in the structure. The real crystal's pattern can be another.", "The anisotropy is for 0 K, and includes the dipolar energy. We haven't tested the orbital moments against measurements.", "The remaining notes are on the crystal's structure and ground state.", "r²SCAN puts the magnetic metals Cr, Fe and Co too low in energy beside many of their compounds, so one that has been made can seem unstable, most of all where that element is among its competing phases.", "r²SCAN can give a metal moments that are too large, or that the real one lacks, and can choose the wrong order."], "structure": {"cell": {"a": 2.991, "c": 14.665}, "sites": [["V", "1a", 0, 0, 0], ["V", "2g", 0, 0, 0.197], ["V", "2g", 0, 0, 0.3881], ["Cr", "2h", 0.5, 0.5, 0.0995], ["Cr", "2h", 0.5, 0.5, 0.2997], ["Al", "1d", 0.5, 0.5, 0.5]], "relaxed_in": "r²SCAN", "starting_structure": "a calculated one from the Alexandria database"}, "values": {"anisotropy_constant_MJ_per_m3": -0.24, "anisotropy_energy_meV_per_magnetic_atom": -0.022, "easy_plane_at_right_angles_to": "c", "direction_is_clear_of_the_k_point_error": true, "orbital_moments_μB": {"spins along c": {"V1": -0.014, "V2": -0.016, "V3": -0.018, "Cr1": -0.008, "Cr2": -0.005}, "spins along a": {"V1": -0.014, "V2": -0.016, "V3": -0.024, "Cr1": -0.008, "Cr2": -0.005}}}, "ground_state": {"method": "r²SCAN", "program": "dft", "energy_above_hull_meV_per_atom": 77, "magnetic_order": "antiferromagnetic"}, "notes_on_the_results": {"notes": ["Spin–orbit coupling is added to the collinear state by second variation. In r²SCAN the spin moments within atomic spheres are V1 ±1.07, V2 ±1.03, V3 ±1.26, Cr1 ±1.71, Cr2 ±1.45 μB. The magnetic atoms are taken to be those of V1, V2, V3, Cr1 and Cr2.", "The spins lie in the plane at right angles to c. Along c they cost 0.0216 meV per magnetic atom more, so K = −0.237 MJ/m³, to within about 0.014 from the k-points and how they are summed.", "In meV per magnetic atom, the energy along a less that along c is made of −0.0228 from spin–orbit coupling in second variation with smearing, +0.0026 from removing the smearing and −0.0014 from the dipolar fields between the atoms (without a sample's shape). Half the change in each element's spin–orbit energy is V −0.0179, Cr −0.0056, Al +0.0004. That splits what two elements cause together equally between them, and would add up to the first part if second order were exact.", "Orbital moments are means over a site's atoms, projected on orthogonalised (Löwdin) atomic orbitals, in second variation, and positive where parallel to the atom's spin.", "The dipolar part is summed over the spin density of the run without spin–orbit coupling. It leaves out each atom's field on itself, taking an atom to be all the points that lie nearest to it. With touching spheres as the atoms, it would be −0.0011 meV per magnetic atom, in place of −0.0014.", "In its projected form, r²SCAN sees the spin density only along the direction that is being tested, so a tilt of the spins away from that direction has no exchange field.", "The finest k-mesh has 1,296 points. The directions' energies are summed on it by tetrahedra, which have no smearing but converge more slowly with the k-mesh. The density, the spin and orbital moments and the elements' shares have a Gaussian smearing of 0.1 eV. The PAW data and the cutoff, of 528 eV, are the defaults of the DFT code."]}, "run_times": {"this_property": ["r²SCAN single point (20 atoms, 162 k-points, spin-polarised): 27 s on 8 vCPUs (Intel Xeon).", "NumPy and SciPy, dipolar sum over the spin density: 7 s on 8 vCPUs (Intel Xeon).", "r²SCAN single point with force-theorem magnetic anisotropy, continued from the converged state, 2 runs (20 atoms, 162 k-points, spin-polarised): 1.7 min and 5.8 min (1,296-point k-mesh for the non-self-consistent bands) on 8 vCPUs (Intel Xeon).", "Together these used 65 vCPU-minutes."]}}